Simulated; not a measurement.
{"formula": "YCuSnSe3", "space_group": "P2_1/m", "property": "Bader charges", "method": {"name": "r²SCAN, with Bader's analysis of the density", "program": "our DFT code", "known_error": "In our tests on over 100 crystals, our DFT code's and VASP's mean charges of an element differed by 0.01 e in the median, and by about 0.3 e at most, in perchlorates, where our DFT code's match a calculation with all the electrons."}, "notes": ["A Bader charge is not an oxidation state: in a salt it's usually smaller, and in an alloy it also counts how the atoms share the space.", "Our own script averages the atoms' charges, and gives any maximum of the density on a bond between two like atoms of a non-metal or metalloid to those atoms.", "The values leave out spin–orbit coupling.", "The remaining notes are on the crystal's structure and ground state.", "r²SCAN puts Cu's and Ag's filled d levels too high, so such a compound's gap is typically 0.6 to 1.1 eV too narrow, and can close."], "structure": {"cell": {"a": 4.146, "b": 10.649, "c": 6.991, "beta": 106.7}, "sites": [["Y", "2a", 0, 0, 0], ["Cu", "2e", 0.4377, 0.25, 0.9417], ["Sn", "2e", 0.6023, 0.25, 0.5153], ["Se", "2e", 0.0638, 0.25, 0.158], ["Se", "4f", 0.3651, 0.0658, 0.724]], "relaxed_in": "r²SCAN", "starting_structure": "a calculated one from the Alexandria database"}, "values": {"mean_charges_e": {"Y": 1.94, "Cu": 0.3, "Sn": 0.99, "Se": -1.08}, "mean_basin_volumes_Å3": {"Y": 15.0, "Cu": 14.6, "Sn": 25.2, "Se": 31.0}}, "ground_state": {"method": "r²SCAN", "program": "our DFT code", "energy_above_hull_meV_per_atom": 31, "magnetic_order": "none"}, "run_times": {"this_property": ["Our DFT code, r²SCAN single point with Bader charges (12 atoms, 144 k-points): 38 s on 4 vCPUs (AMD EPYC)."]}}